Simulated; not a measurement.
{"formula": "MoPt14Cu", "space_group": "P4/mmm", "property": "orbital make-up of the electronic states", "method": {"name": "r²SCAN, with Löwdin's projections of the states", "program": "our DFT code", "known_error": "In our tests on 61 crystals, our DFT code and VASP agreed within 0.05 eV on a centre and 1 point on a share nine times in ten, but another choice of orbitals often changes a share by 10 to 60% of itself, and typically moves a centre by 0.1 eV, or by 0.3 for an early metal's d and 0.7 for a metal's p."}, "notes": ["Our DFT code projects the states on free atoms' orbitals, made orthogonal by Löwdin's method, and our own script averages over energy, so counts and shares are approximate.", "A shell's centre is the mean energy of the middle 80% of its filled states, over all its element's atoms, and its marks are the means around their 10% and 90% points. Its count includes its share of the bonds, so a formally empty shell has one too.", "Energies are from the Fermi level, and states are counted down to −12 eV, or −17 for Mo 4d. A shell may have gaps between its marks, so its centre is a mean and needn't be a level. Weight in a distant band can pull a mark far out, and the centre too.", "Densities of states are of both spins, and are converged to about 5%, except beside narrow peaks and in dips. Those at the Fermi level are averaged over about 0.1 eV, so beside a steep edge they take in its tail.", "The rest of the states lies in shells that aren't named, such as most elements' outer s, or in no orbital, as between the atoms. Most metals' empty p shells aren't projected on, so their neighbours' counts and shares take in part of that weight.", "These states are calculated without spin–orbit coupling, which would split Pt 5d."], "structure": {"cell": {"a": 5.533, "c": 7.869}, "sites": [["Mo", "1a", 0, 0, 0], ["Pt", "1b", 0, 0, 0.5], ["Pt", "1d", 0.5, 0.5, 0.5], ["Pt", "2e", 0, 0.5, 0.5], ["Pt", "2f", 0, 0.5, 0], ["Pt", "8r", 0.2492, 0.2492, 0.2421], ["Cu", "1c", 0.5, 0.5, 0]], "relaxed_in": "r²SCAN", "starting_structure": "a calculated one from the Alexandria database"}, "values": {"filled_shells": {"Mo 4d": {"electrons_per_atom": 5.0, "centre_eV": -3.6, "lower_mark_eV": -6.6, "upper_mark_eV": -0.6}, "Pt 5d": {"electrons_per_atom": 8.9, "centre_eV": -3.51, "lower_mark_eV": -6.2, "upper_mark_eV": -0.8}, "Cu 3d": {"electrons_per_atom": 9.7, "centre_eV": -2.19, "lower_mark_eV": -4.0, "upper_mark_eV": -0.9}}, "states_at_the_fermi_level_per_eV_per_atom": 1.16, "mean_states_per_eV_per_atom_in_ranges_from_the_fermi_level": {"−1.5 to 0 eV": 1.21, "−0.3 to 0 eV": 1.3, "0 to 0.3 eV": 0.99, "0 to 1.5 eV": 0.63}, "shares_at_the_fermi_level_percent": {"Pt 5d": 84, "Mo 4d": 7, "Cu 3d": 2, "the rest": 7}, "states_at_the_fermi_level_per_eV_per_atom_of_its_element": {"Mo 4d": 1.28, "Pt 5d": 1.11, "Cu 3d": 0.43}}, "ground_state": {"method": "r²SCAN", "program": "our DFT code", "energy_above_hull_meV_per_atom": 21, "magnetic_order": "none"}, "notes_on_the_results": {"notes": ["Within 1.5 eV of the Fermi level the density of states, per eV and atom and averaged over about 0.1 eV, is highest (1.43) at the lower end of that range. Within 1.5 eV of the Fermi level it is lowest (0.39) at the upper end of that range."]}, "run_times": {"this_property": ["Our DFT code, r²SCAN single point with density of states (16 atoms, 245 k-points, 1,296-point k-mesh for the density of states): 86 s on 16 vCPUs (Intel Xeon)."]}}